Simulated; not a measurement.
{"formula": "C8H6N2O4", "space_group": "C222_1", "property": "refractive index and optical absorption", "method": {"name": "r²SCAN+rVV10 by independent particles, moved to HSE06's gap, without excitons, local fields, phonons or spin–orbit coupling", "program": "dft", "known_error": "In our tests on three crystals of molecules or rare-gas atoms the refractive index was 6 to 9% too high, partly because their relaxed cells are denser than the measured ones."}, "notes": ["Local fields, which are strong in a molecule or a molecular ion, would lower the index most along its bonds, and can halve the birefringence, though they hardly changed a carbonate's.", "The onsets rest on HSE06's gap, which is too narrow in such crystals, and leave out excitons, which lower a real edge and so take back much of that error, or reverse it. In our two tests, that gap lay 0.3 and 0.4 eV above the measured edge of absorption.", "Coordinates of k are in the reciprocal axes of the conventional cell.", "The remaining notes are on the crystal's structure and ground state.", "In a crystal of molecules, the gap in r²SCAN+rVV10 was typically 35 to 45% narrower than by G₀W₀ in our tests."], "caution": "The crystal's structure or ground state is in some doubt; see the notes after the results.", "values": {"refractive_index_at_long_wavelengths": 1.89, "electronic_permittivity": 3.58, "refractive_index_at_589_nm": 1.99, "refractive_index_at_589_nm_by_polarisation": {"along a": 1.73, "along b": 2.4, "along c": 1.79}, "birefringence_at_long_wavelengths": 0.52, "birefringence_at_589_nm": 0.673, "abbe_number": 10, "onset_of_direct_absorption_at_1_per_μm_eV": 3.62, "onset_above_band_gap_eV": 0.24, "onset_of_direct_absorption_at_10_per_μm_eV": 3.63, "direct_absorption_at_589_nm_per_μm": 0, "efficiency_of_an_ideal_solar_cell_0.5_μm_thick_by_direct_absorption_percent": 0.8}, "structure": {"cell": {"a": 4.147, "b": 17.345, "c": 10.355}, "sites": [["C", "8c", 0.1086, 0.2108, 0.1986], ["C", "8c", 0.1115, 0.349, 0.199], ["C", "8c", 0.1161, 0.4891, 0.195], ["C", "8c", 0.2192, 0.2796, 0.1472], ["H", "8c", 0.1273, 0.0654, 0.4798], ["H", "8c", 0.1065, 0.2192, 0.5695], ["H", "8c", 0.1981, 0.1567, 0.1609], ["O", "8c", 0.0305, 0.0811, 0.5663], ["O", "8c", 0.2043, 0.4488, 0.8516], ["N", "8c", 0.2213, 0.4196, 0.1535]], "relaxed_in": "r²SCAN+rVV10", "starting_structure": "a measured one from the Crystallography Open Database"}, "ground_state": {"method": "r²SCAN+rVV10", "program": "dft", "energy_above_hull_meV_per_atom": 365, "magnetic_order": "none"}, "notes_on_the_results": {"notes": ["Every transition is moved up by 0.72 eV, which makes the least direct gap 3.62 eV, as in HSE06. The band gap in HSE06 is 3.37 eV, and without phonons nothing is absorbed between the two.", "The transition across r²SCAN+rVV10's least direct gap, at the zone-boundary point k = (0, 1, 0), is allowed: its Kane energy 2|p|²/m is 1.46 eV, as a mean over polarisations (0.00 along a, 4.4 along b and 0.00 along c). Another strong transition lies only 0.13 eV higher, and isn't counted.", "The polarisations' onsets lie close together: their spread, from where one reaches 1 per μm to where all do, is 0.07 eV.", "Up to 11 eV, the mean ε₂, smoothed by 0.1 eV, has 5 peaks, of which the lowest in energy and the most prominent are 11 at 3.8 eV, 1.9 at 4.8 eV, 9.3 at 5.7 eV and 1.8 at 7.8 eV.", "The remaining notes are on the crystal's structure and ground state.", "Its volume ends 5% smaller than in the measured structure from which it began. The calculation leaves out thermal and zero-point expansion.", "Another structure of this formula, a measured one (COD 2005476) in space group P-1, made of separate C₄H₃O₂N molecules, lies 113 meV per atom below the crystal."]}, "run_times": {"this_property": ["HSE06 single point with band energies (40 atoms, 48 k-points, bands at 3 k-points): 42 s on 16 vCPUs (AMD EPYC).", "r²SCAN+rVV10 single point with independent-particle optics (40 atoms, 40 k-points, 20-point k-mesh for the optics, 166 bands, k·p interpolation between the k-points): 19 s on 16 vCPUs (AMD EPYC).", "r²SCAN+rVV10 single point with independent-particle optics (40 atoms, 40 k-points, 1 k-point for the optics, 56 empty bands): 16 s on 16 vCPUs (AMD EPYC).", "Together these used 21 vCPU-minutes."]}}